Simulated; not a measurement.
{"formula": "Ag5Au", "space_group": "P4/mmm", "property": "relaxed structure and formation energy", "method": {"name": "r²SCAN", "program": "dft", "known_error": "On alloys and other crystals with few anions or none in our tests, it missed measured formation enthalpies by 0.05 eV per atom and volumes by 1.5% on average. Its competing phases and elements may have used any of our builds. Put on one zero, their energies agreed within 0.13 meV per atom in nine of ten, but about one magnetic run in fifty ended in another state."}, "notes": ["A learned potential took the relaxation's first steps, and DFT finished it. No distortion of lower symmetry was looked for, except any that an order of spins or orbitals brings, so the crystal may be unstable against one.", "The values with spin–orbit coupling rest on a further run, with no atom moved. All the others leave it out.", "The hull is built from a list of measured and predicted phases of these elements, in the same method. Most of those were relaxed by a learned potential and then loosely by DFT, which in a few left the potential's cell as it was.", "In our tests the cohesive energies of 22 transition metals missed by 0.4 eV per atom on average, and a compound carries its elements' errors in proportion.", "The states at the Fermi level are averaged over about 0.1 eV.", "A label such as Ag1 counts that element's sites, in the structure's order.", "The formation energy is relative to fcc Ag and fcc Au."], "structure": {"cell": {"a": 2.897, "c": 12.383}, "sites": [["Ag", "1a", 0, 0, 0], ["Ag", "2g", 0, 0, 0.3326], ["Ag", "2h", 0.5, 0.5, 0.1664], ["Au", "1d", 0.5, 0.5, 0.5]], "relaxed_in": "r²SCAN", "before_relaxation": {"source": "a calculated one from the Alexandria database", "space_group": "P4/mmm", "cell": {"a": 2.918, "c": 12.641}, "sites": [["Ag", "1a", 0, 0, 0], ["Ag", "2g", 0, 0, 0.3331], ["Ag", "2h", 0.5, 0.5, 0.1666], ["Au", "1d", 0.5, 0.5, 0.5]]}}, "values": {"formation_energy_eV_per_atom": -0.027, "energy_above_hull_meV_per_atom": 15, "cohesive_energy_eV_per_atom": 2.99, "band_gap_eV": 0.0, "states_at_fermi_level_per_eV_per_atom": 0.26, "unenhanced_sommerfeld_coefficient_mJ_per_K2_per_mol_of_atoms": 0.61, "density_g_per_cm3": 11.76, "volume_Å3_per_atom": 17.32, "magnetic_order": "none", "formation_energy_with_spin_orbit_eV_per_atom": -0.027, "band_gap_with_spin_orbit_eV": 0.0, "states_at_fermi_level_with_spin_orbit_per_eV_per_atom": 0.26, "dimensions_of_bonding": 3, "is_polar": false, "nearest_neighbours_Å": {"Ag–Ag": 2.9, "Au–Au": 2.9}, "neighbours": {"Ag1": "12 Ag (4 at 2.90 and 8 at 2.91 Å) [cuboctahedron]", "Ag2": "8 Ag at 2.90 Å and 4 Au at 2.91 Å [cuboctahedron]", "Ag3": "12 Ag (8 at 2.90 and 4 at 2.91 Å) [cuboctahedron]", "Au": "4 Au at 2.90 Å and 8 Ag at 2.91 Å [cuboctahedron]"}, "lowest_mixture_of_other_formulas": [{"formula": "Ag8Au", "space_group": "I4/mmm", "share_of_atoms": 0.6, "formation_energy_eV_per_atom": -0.03, "structure_is_from": "Alexandria"}, {"formula": "Ag3Au", "space_group": "Pm-3m", "share_of_atoms": 0.4, "formation_energy_eV_per_atom": -0.059, "structure_is_from": "the Materials Project"}], "energy_above_that_mixture_meV_per_atom": 15}, "notes_on_the_results": {"notes": ["Another structure of this formula, one from Alexandria in space group Cmmm, lies 11 meV per atom below the crystal. That structure has a formation energy of −0.037 eV per atom and 17.3 Å³ per atom, and is listed with 6 atoms in its primitive cell. On its own mesh of k-points, that structure's gap is zero in r²SCAN.", "No lower state came from starting with parallel spins."]}, "run_times": {"relaxation_and_ground_state": ["The learned potential PET-MAD, first guess at the structure, which DFT may not use (6 atoms): 12 s on 4 vCPUs (AMD EPYC).", "r²SCAN single point, 5 runs (6 atoms): from 6 s (288 k-points, light settings) to 9 s (864 k-points) on 4 vCPUs (Intel Xeon), summing to 37 s.", "r²SCAN relaxation (6 atoms, 324 k-points, 5 steps): 14 s on 4 vCPUs (Intel Xeon).", "r²SCAN relaxation (6 atoms, 864 k-points, 5 steps): 5 s on 16 vCPUs (Intel Xeon).", "r²SCAN single point with band energies (6 atoms, 400 k-points, bands at 213 k-points): 19 s on 4 vCPUs (Intel Xeon).", "r²SCAN single point with density of states (6 atoms, 200 k-points, 1,600-point k-mesh for the density of states): 14 s on 4 vCPUs (Intel Xeon).", "r²SCAN+SOC single point with density of states (6 atoms, 200 k-points, 1,600-point k-mesh for the density of states): 17 s on 16 vCPUs (Intel Xeon).", "Together these used 12 vCPU-minutes."]}}